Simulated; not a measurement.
{"material": "amorphous SiO₂/largely crystalline HfO₂ with an oxide layer of 75% B and 25% Sn", "family": "dipole layers between amorphous silica and largely crystalline hafnia", "design": {"dopant": "Sn", "codopant": "B", "share": 75}, "added_cations_1e14_per_cm2": {"B": 5.44, "Sn": 1.81}, "method": "Learned potentials made this structure. NEP89 quenched the two films, and PET-MAD relaxed them, and then, with every mass set to 25 u, melted the middle of the stack at 5000 K, held it at 3200 K for 4.5 ps, cooled it to 1400 K in 9 ps and then to 100 K, and relaxed it. r²SCAN at 500 eV (PAW, Γ point, dipole correction) then relaxed it for up to 12 steps, towards 0.12 eV/Å. Atoms tagged 0 stayed where the potentials put them, and those tagged 2 moved as one body. The undoped stacks' and crystalline oxides' values were calculated beforehand in the DFT code, with the same PAW files. A threshold shift is the vacuum step of a blank, which is the same stack with a layer of HfO₂, less this stack's.", "check_against_measurements": "This method missed its check: for six elements, differences between mean shifts were 0.32 V off, where 0.25 was allowed and predicting no change gives 0.44. That supports a large change's direction, and not its size. The other quantities are unchecked. No measured shift was compared for B. No measured shift was compared for Sn.", "limits": "There is no silicon channel, gate metal or fixed charge, and the layer was put at the interface by hand. The potentials have no explicit long-range electrostatics. PET-MAD's energies favour large dipoles more than r²SCAN's do, so it probably exaggerates differences between layers. The slab's free faces can set its gap. The melt's height is fixed by an assumed volume for each oxide, which the added thickness mostly repeats.", "note": "This is one small glass. Its step scatters from glass to glass by 0.6 to 1.2 V, depending on the layer, so only the mean of many is a prediction. A state's shares are as the DFT code divides it among the atoms, and another division would give other shares.", "zero_of_the_shifts": "The blank only adds HfO₂ to HfO₂, which should shift nothing, yet its vacuum step lies 0.26 ± 0.05 V from that of the stack with no layer, for an unknown cause. So the zero of these shifts is unsure by about that much, and those from the blank were mostly more negative than the measured ones. This layer's mean shift is negative from the blank and positive from the stack with no layer, so the calculation doesn't show which way it moves a threshold.", "threshold_shift_of_all_cells_V": {"mean": -0.013, "standard_error": 0.08, "cells": 111, "mean_from_the_stack_with_no_layer": 0.24}, "left_out_of_the_mean_because": "the gap was under 0.2 eV", "r2SCAN": {"vacuum_step_hafnia_less_silica_eV": -0.353, "slab_gap_eV": 0.025, "highest_filled_state_shares": {"O": 0.96, "Si": 0.0, "Hf": 0.04, "B": 0.0, "Sn": 0.0}, "lowest_empty_state_shares": {"O": 0.55, "Si": 0.02, "Hf": 0.01, "B": 0.01, "Sn": 0.4}, "threshold_shift_V": -1.552, "largest_force_left_eV_per_angstrom": 0.111, "dopants": {"B": {"effective_coordination_number": 2.94, "oxygen_bond_angstrom": 1.372, "share_of_its_oxygens_on_Si": 0.5, "share_of_its_oxygens_on_Hf": 0.5}, "Sn": {"effective_coordination_number": 3.86, "oxygen_bond_angstrom": 2.039, "share_of_its_oxygens_on_Si": 0.75, "share_of_its_oxygens_on_Hf": 0.38}}, "Si_O_Si_bridges": 38, "oxygens_on_one_Si": 20, "O_O_bonds": 0}, "structure_from_the_learned_potentials": {"cell_angstrom": [10.5, 10.5, 29.0], "elements": "O O O O O Si O Si O O O O Si O Si O Si O Si O O O O Si O Si Si Si O Si O O O Si O Si Si O Si Si O O Si O O Si O Si O O O O O O O Si Si O O O O Si O O O O O O Si O O Si O Hf O O O O Hf Hf O O Hf O O Hf O O Hf O Hf O O O O O Hf O Hf O O O O O O O Hf O O O Hf Hf Hf O O Hf O Hf Hf O O O Hf Hf Hf O O O O O O Hf Hf Hf O O Hf O O O O O O Hf O O O O O O B O O B O B O B O Sn O B Sn O B", "tags": "000101110101011001100000000101101110000000101101110011000101111110111101122221211211221121212222121122221221211221121212221111222112111211111212111111111111111111111", "positions_angstrom": [[1.98, 3.914, 7.974], [7.871, 2.614, 8.092], [5.545, 5.747, 6.596], [5.097, 8.048, 10.334], [4.013, 0.08, 6.016], [2.948, 2.113, 11.038], [2.94, 3.648, 10.44], [1.794, 5.817, 11.19], [9.98, 6.447, 5.215], [1.122, 7.269, 11.486], [4.756, 4.007, 8.364], [7.11, 9.63, 9.829], [0.583, 4.335, 8.704], [3.281, 8.667, 17.368], [4.529, 7.051, 11.434], [0.914, 9.46, 8.954], [7.845, 2.907, 6.477], [8.905, 2.164, 12.894], [2.098, 10.427, 9.545], [8.814, 4.104, 5.956], [8.344, 1.584, 5.642], [6.611, 7.559, 8.274], [1.002, 4.284, 5.561], [5.262, 9.753, 6.632], [1.362, 9.98, 6.44], [8.335, 0.04, 6.164], [10.143, 5.045, 6.055], [8.25, 0.584, 19.125], [5.351, 8.254, 6.009], [5.899, 4.734, 12.35], [8.512, 0.693, 17.534], [2.798, 0.661, 8.268], [3.367, 6.111, 10.77], [7.689, 8.165, 14.846], [5.793, 2.704, 15.261], [9.176, 7.733, 5.853], [5.084, 4.227, 6.794], [10.095, 8.07, 7.15], [2.203, 3.553, 6.386], [0.196, 9.522, 7.505], [6.27, 3.27, 6.226], [4.989, 9.603, 8.219], [8.12, 10.38, 10.822], [9.394, 0.018, 7.419], [8.894, 0.997, 9.95], [4.489, 3.459, 9.867], [2.123, 1.965, 6.081], [4.635, 3.732, 14.985], [7.336, 0.572, 12.057], [5.548, 4.037, 10.926], [6.756, 10.362, 6.504], [8.835, 9.25, 5.235], [3.849, 7.757, 12.714], [2.915, 9.47, 10.515], [10.26, 2.956, 8.877], [2.582, 0.539, 6.669], [6.294, 7.138, 6.726], [4.858, 4.55, 13.582], [7.734, 7.048, 6.045], [5.838, 6.304, 12.009], [8.394, 3.48, 10.601], [8.668, 3.612, 12.203], [7.337, 4.254, 12.833], [1.717, 5.01, 12.616], [1.712, 1.198, 10.53], [10.331, 5.324, 7.657], [4.382, 1.832, 10.23], [0.861, 5.175, 10.031], [8.819, 2.492, 9.4], [3.178, 3.008, 14.868], [3.7, 4.014, 5.978], [5.953, 8.727, 9.201], [10.245, 0.716, 15.789], [1.767, 7.369, 22.258], [5.264, 0.686, 23.785], [0.016, 0.999, 21.959], [5.263, 3.493, 23.723], [1.664, 7.577, 20.149], [8.767, 2.119, 22.253], [2.119, 1.188, 18.378], [0.895, 10.217, 18.445], [1.764, 0.686, 23.78], [4.19, 4.686, 18.147], [5.514, 2.404, 20.207], [5.268, 8.746, 23.732], [5.267, 7.37, 22.262], [3.449, 6.376, 18.562], [0.707, 2.681, 17.637], [3.517, 10.034, 23.357], [1.565, 2.102, 20.102], [0.018, 10.036, 23.355], [2.562, 0.275, 16.388], [3.516, 1.0, 21.965], [8.767, 5.934, 23.783], [5.262, 5.932, 23.785], [7.02, 8.778, 21.78], [0.077, 2.747, 15.714], [0.016, 6.252, 21.963], [5.176, 1.261, 18.624], [8.731, 3.17, 15.908], [1.765, 5.932, 23.778], [3.516, 6.253, 21.963], [1.763, 3.493, 23.718], [7.016, 6.254, 21.97], [8.947, 4.594, 19.464], [3.51, 3.522, 21.768], [0.014, 4.782, 23.348], [3.669, 0.03, 19.149], [0.016, 8.773, 21.777], [3.714, 2.645, 18.09], [0.097, 3.388, 19.494], [3.512, 4.783, 23.349], [5.265, 2.118, 22.256], [5.868, 5.068, 19.02], [4.521, 4.845, 16.181], [7.018, 10.036, 23.361], [1.25, 8.88, 16.098], [1.765, 2.118, 22.249], [7.106, 8.493, 19.605], [1.769, 8.744, 23.727], [8.765, 3.494, 23.722], [0.011, 3.524, 21.764], [1.136, 10.338, 14.683], [7.344, 1.803, 16.097], [9.932, 9.439, 17.322], [6.927, 6.74, 14.766], [7.014, 3.527, 21.77], [7.016, 1.004, 21.972], [8.768, 8.745, 23.735], [0.147, 9.148, 13.284], [6.724, 2.601, 17.981], [7.014, 4.784, 23.354], [7.111, 3.714, 19.614], [3.401, 8.218, 19.331], [8.575, 7.224, 20.175], [8.771, 0.687, 23.782], [10.452, 6.605, 19.529], [6.721, 0.103, 19.514], [5.258, 7.812, 20.097], [5.877, 0.284, 16.884], [10.221, 7.563, 17.94], [3.525, 8.776, 21.775], [8.939, 9.624, 19.32], [8.767, 7.372, 22.263], [8.29, 8.494, 13.352], [1.303, 1.87, 14.134], [7.674, 0.817, 14.388], [9.929, 4.549, 12.485], [1.089, 4.989, 19.246], [6.328, 9.073, 15.328], [7.942, 1.175, 13.146], [8.729, 1.931, 19.953], [3.129, 2.22, 12.626], [2.406, 9.419, 16.696], [9.26, 9.395, 11.413], [6.233, 9.475, 16.671], [8.824, 8.576, 15.876], [0.558, 4.652, 13.284], [6.527, 8.597, 17.671], [2.155, 8.753, 12.202], [2.687, 10.083, 13.481], [2.545, 2.371, 13.848], [4.911, 7.124, 15.009], [0.544, 4.367, 14.591], [9.389, 8.972, 12.717]]}, "structure_after_r2SCAN": {"cell_angstrom": [10.5, 10.5, 29.0], "elements": "O O O O O Si O Si O O O O Si O Si O Si O Si O O O O Si O Si Si Si O Si O O O Si O Si Si O Si Si O O Si O O Si O Si O O O O O O O Si Si O O O O Si O O O O O O Si O O Si O Hf O O O O Hf Hf O O Hf O O Hf O O Hf O Hf O O O O O Hf O Hf O O O O O O O Hf O O O Hf Hf Hf O O Hf O Hf Hf O O O Hf Hf Hf O O O O O O Hf Hf Hf O O Hf O O O O O O Hf O O O O O O B O O B O B O B O Sn O B Sn O B", "tags": "000101110101011001100000000101101110000000101101110011000101111110111101122221211211221121212222121122221221211221121212221111222112111211111212111111111111111111111", "positions_angstrom": [[1.98, 3.914, 7.974], [7.871, 2.614, 8.092], [5.545, 5.747, 6.596], [5.062, 8.178, 10.39], [4.013, 0.08, 6.016], [2.962, 2.111, 11.035], [3.005, 3.677, 10.505], [1.859, 5.748, 11.211], [9.98, 6.447, 5.215], [1.172, 7.191, 11.571], [4.756, 4.007, 8.364], [7.129, 9.643, 9.762], [0.583, 4.335, 8.704], [3.106, 8.722, 17.258], [4.635, 7.044, 11.414], [0.914, 9.46, 8.954], [7.845, 2.907, 6.477], [8.834, 2.101, 12.92], [2.072, 10.448, 9.554], [8.814, 4.104, 5.956], [8.344, 1.584, 5.642], [6.611, 7.559, 8.274], [1.002, 4.284, 5.561], [5.262, 9.753, 6.632], [1.362, 9.98, 6.44], [8.335, 0.04, 6.164], [10.143, 5.045, 6.055], [7.946, 0.707, 19.051], [5.351, 8.254, 6.009], [6.008, 4.754, 12.209], [8.3, 0.862, 17.475], [2.798, 0.661, 8.268], [3.422, 6.15, 10.819], [7.449, 8.31, 14.762], [5.644, 3.152, 15.415], [9.176, 7.733, 5.853], [5.084, 4.227, 6.794], [10.095, 8.07, 7.15], [2.203, 3.553, 6.386], [0.196, 9.522, 7.505], [6.27, 3.27, 6.226], [4.989, 9.603, 8.219], [8.112, 10.382, 10.773], [9.394, 0.018, 7.419], [8.924, 0.986, 9.939], [4.519, 3.427, 9.848], [2.123, 1.965, 6.081], [4.514, 4.039, 14.794], [7.288, 0.541, 12.003], [5.645, 3.962, 10.858], [6.756, 10.362, 6.504], [8.835, 9.25, 5.235], [3.999, 7.625, 12.845], [2.838, 9.514, 10.62], [10.26, 2.956, 8.877], [2.582, 0.539, 6.669], [6.294, 7.138, 6.726], [4.853, 4.702, 13.355], [7.734, 7.048, 6.045], [6.014, 6.303, 11.766], [8.381, 3.435, 10.603], [8.688, 3.546, 12.192], [7.39, 4.269, 12.825], [1.768, 4.944, 12.64], [1.695, 1.251, 10.505], [10.331, 5.324, 7.657], [4.369, 1.808, 10.196], [0.919, 5.168, 10.032], [8.824, 2.478, 9.384], [3.118, 3.235, 14.725], [3.7, 4.014, 5.978], [5.954, 8.737, 9.189], [10.01, 0.764, 15.635], [1.394, 7.47, 22.205], [4.892, 0.788, 23.732], [-0.356, 1.101, 21.906], [4.89, 3.595, 23.67], [1.328, 7.684, 20.076], [8.395, 2.22, 22.2], [1.828, 1.323, 18.38], [0.685, 10.277, 18.39], [1.392, 0.788, 23.728], [3.913, 4.865, 17.882], [5.144, 2.505, 20.129], [4.895, 8.848, 23.678], [4.895, 7.472, 22.209], [3.101, 6.431, 18.492], [0.402, 2.747, 17.595], [3.145, 10.136, 23.304], [1.224, 2.209, 20.054], [-0.355, 10.138, 23.302], [2.322, 0.348, 16.365], [3.143, 1.102, 21.912], [8.394, 6.035, 23.73], [4.889, 6.034, 23.732], [6.648, 8.88, 21.727], [-0.113, 2.78, 15.665], [-0.357, 6.354, 21.91], [4.882, 1.406, 18.534], [8.557, 3.264, 15.807], [1.392, 6.034, 23.726], [3.143, 6.355, 21.91], [1.39, 3.595, 23.665], [6.643, 6.356, 21.917], [8.569, 4.686, 19.431], [3.137, 3.624, 21.715], [-0.359, 4.884, 23.294], [3.4, 0.132, 19.049], [-0.357, 8.875, 21.724], [3.422, 2.823, 17.951], [-0.27, 3.502, 19.472], [3.14, 4.884, 23.296], [4.892, 2.22, 22.203], [5.554, 5.155, 18.798], [4.254, 5.384, 15.803], [6.645, 10.138, 23.308], [1.002, 8.951, 16.092], [1.392, 2.22, 22.196], [6.746, 8.621, 19.573], [1.397, 8.846, 23.674], [8.392, 3.596, 23.669], [-0.362, 3.626, 21.712], [1.006, 10.412, 14.674], [7.128, 1.971, 16.075], [9.679, 9.532, 17.321], [6.703, 6.854, 14.573], [6.642, 3.629, 21.717], [6.644, 1.105, 21.918], [8.395, 8.847, 23.682], [0.084, 9.182, 13.242], [6.485, 2.67, 17.956], [6.642, 4.885, 23.301], [6.753, 3.832, 19.587], [3.074, 8.307, 19.29], [8.203, 7.349, 20.108], [8.398, 0.789, 23.729], [10.1, 6.731, 19.487], [6.412, 0.217, 19.394], [4.906, 7.899, 20.033], [5.627, 0.4, 16.748], [9.892, 7.646, 17.854], [3.152, 8.878, 21.722], [8.624, 9.735, 19.232], [8.395, 7.474, 22.21], [8.195, 8.607, 13.345], [1.312, 1.891, 14.127], [7.292, 0.964, 14.332], [10.007, 4.41, 12.413], [0.693, 5.101, 19.19], [5.91, 9.07, 15.231], [7.772, 1.193, 13.119], [8.387, 2.036, 19.919], [3.147, 2.102, 12.628], [2.169, 9.49, 16.67], [9.214, 9.358, 11.37], [5.869, 9.571, 16.628], [8.404, 8.779, 15.907], [0.576, 4.598, 13.27], [6.104, 8.678, 17.603], [2.112, 8.712, 12.263], [2.695, 9.799, 13.714], [2.53, 2.42, 13.807], [4.772, 7.272, 14.811], [0.478, 4.383, 14.584], [9.326, 9.009, 12.683]]}, "run_times": ["melt and quench of 2 cells with the learned potential PET-MAD, 64 runs (165 atoms): 3,891 to 7,274 s each on 4 vCPUs (AMD EPYC).", "r²SCAN relaxation, 127 runs (165 atoms): 132 to 909 s each on 16 vCPUs (AMD EPYC, Intel Xeon).", "HSE06 single point, 4 runs (165 atoms): 714 to 772 s each on 16 vCPUs (Intel Xeon)."]}